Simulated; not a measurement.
{"formula": "CaCo4Sb12", "space_group": "Im-3", "property": "plasma frequency and Fermi velocity", "method": {"name": "r²SCAN", "program": "The DFT code and BoltzTraP2 26.3.1", "known_error": "In our tests on 28 metals, its plasma frequencies missed the measured ones by 13% in the median and were mostly too high, most of all in the magnets Fe and FeSn, at 1.7 and 2.6 times the measured."}, "notes": ["BoltzTraP2 interpolated the bands from 211 irreducible k-points. The sums over the Fermi surface are at 300 K, without spin–orbit coupling. The plasma frequency is Drude's, unscreened. All electrons are taken to have one mean free path λ, which isn't calculated. Correlations that make electrons heavier are left out.", "These are the figures of the magnetic order that is given, and can change much with that order.", "The remaining notes are on the crystal's structure and ground state.", "r²SCAN puts the magnetic metals Cr, Fe and Co too low in energy beside many of their compounds, so one that has been made can seem unstable, most of all where that element is among its competing phases."], "caution": "The crystal's structure or ground state is in some doubt; see the notes after the results.", "values": {"plasma_frequency_eV": 2.19, "rms_fermi_velocity_1e5_m_per_s": 3.2, "resistivity_times_mean_free_path_1e-16_ohm_m2": 37.3, "spin_polarisation_of_current_percent": 85}, "structure": {"cell": {"a": 9.15}, "sites": [["Ca", "2a", 0, 0, 0], ["Co", "8c", 0.25, 0.25, 0.25], ["Sb", "24g", 0, 0.1602, 0.3354]], "relaxed_in": "r²SCAN", "starting_structure": "a calculated one from the Alexandria database"}, "ground_state": {"method": "r²SCAN", "program": "dft", "energy_above_hull_meV_per_atom": 56, "magnetic_order": "ferromagnetic"}, "notes_on_the_results": {"notes": ["The mean plasma frequency is 2.11 eV for the majority spin and 0.59 eV for the minority spin, which add in squares. In these sums the two spins have 0.27 and 0.13 states per eV and atom, with root-mean-square velocities of 3.75 and 1.52 × 10⁵ m/s. With one relaxation time, the current's spin polarisation is 85%, in favour of the majority spin.", "The remaining notes are on the crystal's structure and ground state.", "DFT often gives a metal weak moments that the real one lacks, so this one's may not be real."]}, "run_times": {"this_property": ["r²SCAN single point with band energies, 7 runs (17 atoms, 256 k-points, spin-polarised): from 19 s (bands at 18 k-points) to 2.5 min (bands at 320 k-points) on 16 vCPUs (AMD EPYC), summing to 9.1 min.", "BoltzTraP2, band interpolation and Boltzmann transport, 4 runs (17 atoms, 12 bands): from 4 s (18 irreducible k-points) to 5 s (211 irreducible k-points) on 4 vCPUs (Intel Xeon), summing to 17 s.", "Together these used 2.4 vCPU-hours."]}}